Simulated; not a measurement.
{"formula": "Ca3SiO4Cl2", "space_group": "P2_1/c", "property": "elastic stiffness", "method": {"name": "r²SCAN, from the stresses under strains of about 1% with the atoms relaxed, at 0 K", "program": "dft", "known_error": "In our tests of r²SCAN on semiconductors and insulators without moments, the bulk modulus was typically 6% from the measured one (167 crystals), and the shear modulus 4%, mostly too high (57)."}, "notes": ["The constants are the independent ones, in Voigt's notation, with x along a and y in the plane of a and b.", "The first three moduli are a polycrystal's, as Hill's means of Reuss's and Voigt's bounds, and they give the sound speeds and the Debye temperature. The hydrostatic bulk modulus is a single crystal's, in the limit of zero pressure. The minimum conductivity is Cahill's estimate of what vibrations alone would carry in the same solid fully disordered, at high temperature, and isn't the crystal's.", "An elastically stable crystal can still have unstable vibrations.", "The remaining notes are on the crystal's structure and ground state.", "The gap in r²SCAN is typically 20 to 30% too narrow, by our tests."], "values": {"bulk_modulus_GPa": 44.8, "shear_modulus_GPa": 30.0, "young_modulus_GPa": 73.6, "poisson_ratio": 0.23, "elastically_stable": true, "elastic_constants_GPa": {"C11": 82.7, "C12": 16.6, "C13": 37.0, "C22": 68.2, "C23": 18.6, "C33": 129, "C44": 33.0, "C55": 29.0, "C66": 23.7, "C15": 1.9, "C25": 1.6, "C35": -9.0, "C46": -2.1}, "density_g_per_cm3": 2.73, "hydrostatic_bulk_modulus_GPa": 42.5, "bulk_modulus_bounds_GPa": [42.5, 47.1], "shear_modulus_bounds_GPa": [29.0, 31.0], "universal_anisotropy_index": 0.44, "bulk_over_shear_modulus": 1.49, "young_moduli_along_x_y_z_GPa": [69.6, 63.6, 107], "linear_compressibilities_along_x_y_z_per_TPa": [8.06, 11.7, 3.77], "longitudinal_sound_speed_km_per_s": 5.57, "transverse_sound_speed_km_per_s": 3.31, "mean_sound_speed_km_per_s": 3.67, "debye_temperature_K": 423, "minimum_lattice_thermal_conductivity_W_per_m_K": 1.0}, "structure": {"cell": {"a": 9.806, "b": 6.716, "c": 10.853, "beta": 105.72}, "sites": [["Ca", "4e", 0.0732, 0.2179, 0.388], ["Ca", "4e", 0.3038, 0.7412, 0.4548], ["Ca", "4e", 0.4198, 0.0422, 0.7282], ["Si", "4e", 0.3805, 0.2498, 0.4699], ["O", "4e", 0.2664, 0.0833, 0.8939], ["O", "4e", 0.2793, 0.0695, 0.4957], ["O", "4e", 0.4842, 0.1975, 0.3799], ["O", "4e", 0.4849, 0.1878, 0.1086], ["Cl", "4e", 0.0087, 0.203, 0.6243], ["Cl", "4e", 0.2173, 0.6767, 0.6826]], "relaxed_in": "r²SCAN", "starting_structure": "a measured one from the Crystallography Open Database"}, "ground_state": {"method": "r²SCAN", "program": "dft", "energy_above_hull_meV_per_atom": 0, "magnetic_order": "none"}, "run_times": {"this_property": ["r²SCAN relaxation in a fixed cell for the elastic constants, 9 runs (40 atoms, 32 k-points): from 22 s (3 steps) to 68 s (5 steps) on 16 vCPUs, summing to 6.0 min."]}}